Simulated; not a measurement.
{"formula": "LiZnPO4·H2O", "space_group": "Pna2_1", "property": "surface energy and band edges", "of": {"face": "(1 1 0)", "termination": "H, with O at 0.86 Å, half a plane of Li2H4 at 1.37 Å, O at 1.52 Å, O at 2.01 Å, H at 2.27 Å and ZnPO2 at 2.88 Å beneath it as cut"}, "method": {"name": "r²SCAN on a slab, with HSE06 for the band edges that are marked so", "program": "dft", "known_error": "In our tests on ten faces, ionisation energies were on average 0.4 eV off in HSE06 and 0.8 in r²SCAN, and up to 1.1 and 1.7 too low (MgO), and seven faces' affinities 0.3 and 0.4 eV off on average, and up to 0.9 and 1.2; the surface energy is untested."}, "notes": ["The band edges are the crystal's own, and leave out the face's states in the gap.", "The cut isn't flat, but goes round some atoms.", "The cut breaks 3.0 Li–O (1.92 Å) and 3.0 Zn–O (1.95 Å) bonds per nm², besides 9.0 H···O (2.02 to 2.04 Å) hydrogen bonds, for the two new faces together.", "The slab is bare and stoichiometric. A learned potential (PET-OMat) chose its cut and starting positions, from which r²SCAN relaxed it, with its middle held. A reconstruction may have been missed.", "The remaining notes are on the crystal's structure and ground state.", "The gap in r²SCAN is typically 20 to 30% too narrow, by our tests."], "caution": "Some of these results are doubtful; see the notes after them.", "values": {"surface_energy_J_per_m2": 0.48, "ionisation_energy_eV": 7.04, "electron_affinity_eV": 2.15, "ionisation_energy_hse06_eV": 7.96, "electron_affinity_hse06_eV": 1.74, "gap_at_face_eV": 4.37, "filled_surface_states_above_valence_top_eV": 0.52, "tensile_surface_stress_averaged_over_directions_N_per_m": -0.2, "outer_atoms_move_out_from_slab_middle_A": {"H": -1.38}}, "structure": {"cell": {"a": 10.789, "b": 7.946, "c": 4.978}, "sites": [["Li", "4a", 0.1906, 0.1881, 0], ["Zn", "4a", 0.1237, 0.3786, 0.4998], ["H", "4a", -0.0168, 1.0039, 0.6118], ["H", "4a", 0.025, 0.8228, 0.5804], ["P", "4a", 0.1636, 0.5942, 0.9964], ["O", "4a", 0.0221, 0.0904, 0.9874], ["O", "4a", 0.0436, 0.6866, 0.9199], ["O", "4a", 0.1613, 0.4142, 0.8773], ["O", "4a", 0.1788, 0.5794, 0.3039], ["O", "4a", 0.2263, 0.1917, 0.3777]], "relaxed_in": "r²SCAN", "starting_structure": "a calculated one from the Materials Project", "slab": {"atoms": 120, "thickness_A": 19.2, "surface_cell": {"a": 4.98, "b": 13.4, "gamma": 90.0}}}, "ground_state": {"method": "r²SCAN", "program": "dft", "energy_above_hull_meV_per_atom": 11, "magnetic_order": "none"}, "notes_on_the_results": {"notes": ["Relaxing moves H atoms by up to 1.6 Å, so the values are of a face that has rearranged, and may no longer end as it was cut.", "Another cut of this face gives 0.45 J/m².", "The remaining notes are on the crystal's structure and ground state.", "Another structure of this formula, a measured one (COD 7028168) in space group Pca2_1, lies 5 meV per atom below the crystal."]}, "run_times": {"this_property": ["The learned potential PET-OMat, first guess at the structure, which DFT may not use (40 atoms): 12 s on 4 vCPUs (AMD EPYC).", "The learned potential PET-OMat, screening and relaxations of candidate slabs, 4 runs: from 2.1 min (at most 128 atoms, 1 face) to 21 min (at most 128 atoms, 10 faces) on 16 vCPUs, summing to 39 min.", "r²SCAN relaxation in a fixed cell, 8 runs (cell with vacuum): from 27 s (80 atoms, 12 k-points, 7 steps) to 77 s (120 atoms, 8 k-points, 10 steps) on 16 vCPUs, summing to 7.0 min.", "r²SCAN single point, 11 runs (cell with vacuum): from 9 s (80 atoms, 3 k-points) to 46 s (120 atoms, 10 k-points) on 16 vCPUs (AMD EPYC), summing to 4.8 min.", "r²SCAN single point, 4 runs (40 atoms): from 13 s (6 k-points, cell with vacuum) to 32 s (40 k-points) on 4 vCPUs, summing to 88 s.", "r²SCAN single point with band energies, 4 runs (cell with vacuum): from 49 s (80 atoms, 15 k-points, bands at 22 k-points) to 95 s (120 atoms, 10 k-points, bands at 18 k-points) on 16 vCPUs (AMD EPYC), summing to 5.2 min.", "r²SCAN single point with band energies, 2 runs (40 atoms, bands at 1 k-point): 21 s (18 k-points) and 26 s (30 k-points) on 4 vCPUs (Intel Xeon).", "HSE06 single point with band energies (40 atoms, 18 k-points, bands at 1 k-point): 26 s on 16 vCPUs (AMD EPYC).", "HSE06 single point, 4 runs (cell with vacuum): from 28 s (40 atoms, 6 k-points) to 2.4 min (80 atoms, 6 k-points) on 16 vCPUs, summing to 5.2 min.", "Together these used 17 vCPU-hours.", "These runs were for 4 cuts of its faces together."]}}